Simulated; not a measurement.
{"formula": "Ag3CoF6", "space_group": "P2_1/c", "property": "band gap", "method": {"name": "HSE06, without phonons or spin–orbit coupling", "program": "dft", "known_error": "In our tests on 44 magnetic insulators of 3d metals, HSE06 missed the measured gap, mostly an edge of absorption, by 0.7 eV on average, and was usually too wide."}, "notes": ["Excitations within a partly filled d shell can absorb light far below this gap.", "Coordinates of k are in the reciprocal axes of the conventional cell.", "The remaining notes are on the crystal's structure and ground state.", "r²SCAN+U can choose the wrong magnetic order, or give one to a crystal that really has none."], "structure": {"cell": {"a": 5.738, "b": 6.019, "c": 9.351, "beta": 122.15}, "sites": [["Ag", "2a", 0, 0, 0], ["Ag", "4e", 0.2105, 0.0744, 0.7453], ["Co", "2d", 0.5, 0, 0.5], ["F", "4e", 0.1661, 0.1605, 0.4464], ["F", "4e", 0.2959, 0.7355, 0.436], ["F", "4e", 0.4027, 0.0499, 0.2685]], "relaxed_in": "r²SCAN+U (U = 2.3 eV on Co)", "starting_structure": "a calculated one from the Alexandria database"}, "values": {"band_gap_eV": 2.55, "gap_type": "indirect, but nearly direct", "valence_top_at": "zone-boundary point k = (0, 0.5, 0)", "conduction_bottom_at": "zone-boundary point k = (0.5, 0, −0.5)", "least_direct_gap_eV": 2.56, "least_direct_gap_at": "zone-boundary point k = (0.5, 0, 0)", "sizes_of_the_largest_moments_within_atomic_spheres_μB": {"Co": 3.17, "F": 0.13}}, "ground_state": {"method": "r²SCAN+U", "program": "dft", "energy_above_hull_meV_per_atom": 0, "band_gap_eV": 1.13, "magnetic_order": "antiferromagnetic"}, "run_times": {"this_property": ["HSE06 single point with band energies (20 atoms, 30 k-points, bands at 8 k-points, spin-polarised): 1.9 min on 16 vCPUs (AMD EPYC)."]}}